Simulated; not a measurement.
{"formula": "BaAgP3O9", "space_group": "P2_12_12_1", "property": "vacancy", "of": {"defect": "P vacancy", "site": ["P", "4a", 0.1055, 0.6537, 0.6432], "charge": 0}, "method": {"name": "r²SCAN supercell, relaxed in a fixed cell", "program": "dft", "known_error": "In 25 pure metals the vacancy's energy was 0.3 eV from the measured one on average and up to 1.1 eV off, and five vacancies other than O's in compounds with a gap were 0.2 to 1.1 eV too low; no alloy or metallic compound was checked, and of magnetic compounds only two oxides, whose O vacancies were 0.3 and 0.9 eV too high."}, "notes": ["It is in a supercell of 112 atoms that repeats every 11.8 Å.", "In the compound the chemical potential of P is at most its element's, and wherever it is lower, the vacancy costs less by as much.", "Only the neutral defect was calculated, though in a crystal with a gap a charged one may cost less.", "An element's sites are numbered in the order in which the structure lists them.", "The remaining notes are on the crystal's structure and ground state.", "r²SCAN puts Cu's and Ag's filled d levels too high, so such a compound's gap is typically 0.8 to 1.5 eV too narrow, and can close."], "caution": "Some of these results are doubtful; see the notes after them.", "structure": {"cell": {"a": 5.91, "b": 11.113, "c": 12.358}, "sites": [["Ag", "4a", 0.1029, 0.0166, 0.3665], ["Ba", "4a", 0.0958, 0.3904, 0.4187], ["P", "4a", 0.0896, 0.2956, 0.6854], ["P", "4a", 0.1055, 0.6537, 0.6432], ["P", "4a", 0.1113, 0.9138, 0.6317], ["O", "4a", -0.0075, 0.0627, 0.9308], ["O", "4a", 0.0139, 1.001, 0.5526], ["O", "4a", 0.0837, 0.1797, 0.763], ["O", "4a", 0.0766, 0.4021, 0.7732], ["O", "4a", 0.1062, 0.7815, 0.5806], ["O", "4a", 0.1154, 0.7979, 0.886], ["O", "4a", 0.1633, 0.0587, 0.1796], ["O", "4a", 0.1733, 0.3673, 0.1978], ["O", "4a", 0.1886, 0.6994, 0.1287]], "relaxed_in": "r²SCAN", "starting_structure": "a measured one from the Crystallography Open Database"}, "values": {"formation_energy_with_its_atom_put_in_its_element_eV": 9.52, "the_same_with_no_atom_moved_eV": 15.04, "element_as": "black P (space group Cmce; measured enthalpies usually start from red P or else from white P, which lies higher)", "change_of_net_moment_muB": 1.0}, "ground_state": {"method": "r²SCAN", "program": "dft", "energy_above_hull_meV_per_atom": 0, "magnetic_order": "none"}, "notes_on_the_results": {"notes": ["Those differ slightly, which adds to the error of any difference between the runs, and can by itself fail a check.", "Of the sites that DFT relaxed, the cheapest is P2.", "Relaxing moves the nearest atoms: 4 O by between 0.25 Å inwards and 0.43 Å outwards. That counts only the distance from the site, and the whole move is up to 0.86 Å. The distances that shorten by 0.4 Å or more, to under 3.6 Å, are 1 O–O from 2.59 to 1.22 Å, 1 Ag–O from 2.66 to 2.25 Å, 1 Ag–O from 3.13 to 2.34 Å, 2 Ba–O from 3.70 to 3.18 Å, 1 Ag–P from 4.51 to 3.52 Å, 2 Ag–O from 3.72 to 3.11 Å and 7 more, which may include new bonds. One further Ag atom moves by 1.2 Å.", "Some of its spins oppose each other, with up to 0.5 μB on one atom. The crystal's gap in r²SCAN is 3.73 eV, and the vacancy leaves 2.0 empty states in it, about 1.2 eV above the valence band, and 1.0 empty states about 0.2 eV above the valence band.", "A learned potential (PET-OMat) gave DFT its first guesses. It also pushed the atoms around this vacancy to look for other minima, and the lowest that it reached in that way led DFT to the same energy as another starting structure. From the undistorted crystal, DFT reached the same energy. 30 further starting structures for DFT had a new bond or two between the vacancy's anions, or one anion moved into the empty site. Those gave no clearly lower form. Also relaxed: P2 from a starting structure with bonded anions, 0.52 eV higher (its largest move is O's 1.66 Å and its shortest new contact is O–O at 1.23 Å); P3 from a starting structure with bonded anions, 0.57 eV higher (its largest move is O's 1.18 Å and its shortest new contact is O–O at 1.23 Å); P1 from a starting structure with bonded anions, 0.61 eV higher (its largest move is O's 1.84 Å and its shortest new contact is O–O at 1.22 Å); P3 from a starting structure with an anion in the empty site, 0.74 eV higher; P3 from its first guess, 0.75 eV higher; P1 from its first guess, 0.84 eV higher; P1 from a starting structure with bonded anions, 1.91 eV higher; P3 from a starting structure with bonded anions, 2.10 eV higher; P1 from a starting structure with an anion in the empty site, 2.14 eV higher; P2 from a starting structure with bonded anions, 2.42 eV higher; P3 from a starting structure with an anion in the empty site, 2.47 eV higher; P2 from a starting structure with bonded anions, 2.51 eV higher; and 9 more."]}, "run_times": {"this_property": ["The learned potential PET-OMat, relaxations of a supercell with a vacancy (111 atoms, 3 defect positions): 8.1 min on 16 vCPUs (AMD EPYC).", "r²SCAN relaxation in a fixed cell, 80 runs (6 k-points): from 64 s (112 atoms, 9 steps) to 10 min (111 atoms, spin-polarised, 31 steps) on 16 vCPUs, summing to 3.5 h.", "r²SCAN single point, 84 runs: from 33 s (56 atoms, 54 k-points) to 4.3 min (111 atoms, 3×3×3 k-mesh, spin-polarised) on 16 vCPUs, summing to 1.7 h.", "r²SCAN single point (56 atoms, 12 k-points): 37 s on 4 vCPUs (Intel Xeon).", "r²SCAN single point (111 atoms, 6 k-points, spin-polarised): 4.8 min on 16 vCPUs (AMD EPYC).", "Together these used 87 vCPU-hours.", "Its runs, timed or not, include those on the perfect crystal, but not any shared ones behind its element's energy."]}}